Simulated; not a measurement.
{"material": "Hf0.5Zr0.5O2 with Ge on 6.25% of the cation sites, as a (001) film at -2% biaxial strain", "series": ["Hf0.5Zr0.5O2 with 2 X on cation sites, in a cell of 32 formula units, as a (001) film at -2% strain: the element X changes", "Hf0.5Zr0.5O2 with 2 Ge on cation sites, in a cell of 32 formula units, as a (001) film: the strain changes", "Fluorite oxides with 2 Ge on cation sites, in a cell of 32 formula units, as a (001) film at -2% strain: the host changes", "Hf0.5Zr0.5O2 with n Ge on cation sites, in a cell of 32 formula units, as a (001) film at -2% strain: the number n changes"], "method": "Plane-wave PAW DFT in our DFT code, with static nuclei, in a neutral periodic cell of 32 formula units, Hf15Zr15Ge2O64. Structures were searched with the learned potential PET-MAD, which also proposed the steps, and relaxed on r²SCAN+rVV10's forces at the k-point (¼, ¼, ¼). Values in r²SCAN, PBEsol and LDA are each relaxed again in that functional, on its own lattice, and HSE06's are single points on the r²SCAN+rVV10 structures. Energies, gaps and charges are taken on four k-points that include Γ, after a search for lower electronic states, which also tries spin in the main method, and in the others if the gap is narrow. A gap is between the last filled and the first empty level there, a defect's included. The smooth cutoff is centred at 570 eV, or 510 eV in HSE06. The film is a bulk cell with no surfaces, whose plane is held at this strain from the same composition's stress-free polar phase (positive is tensile). It can stretch and shear out of that plane. The polar phase's long axis is a, its polar and spacer layers alternate along b, and its polar axis is c. Space groups are those of the pure oxides. Each phase was tested for a plateau by relaxing its atoms further, towards 0.001 eV/Å, and then its cell if they moved, and any fall of over 0.5 meV per formula unit was kept. The cations are in one fixed quasi-random arrangement. VASP 6.6.1 repeated the r²SCAN+rVV10 points at (¼, ¼, ¼) and 600 eV. Coordinations are Hoppe's effective ones, with their weighted bond lengths. The search for the tetragonal phase leans against forms in which Hf and Zr lose their eighth bond, and of two searches for a sevenfold phase, one that keeps it whole is preferred to one that half collapses. Each rival phase is clamped to the same plane, in the lowest of the orientations that fit it best. The polar phase has the film's named orientation, and is listed again in its own lowest one, which is the fair match for its rivals. Lattices are in the first one's axes. The orientations that are tried follow the pure phase's shape and symmetry, so with dopants or vacancies an untried one can lie lower. The other methods keep the main one's orientations, which needn't be their lowest, as the functionals differ in how far they favour a denser one. A phase that wasn't found may last in an orientation that fits less well. Two cells' levels are lined up by the mean electrostatic potential at their O atoms. There is no vibrational, surface or interface energy.", "known_errors": ["The checks against measurements give mean differences, for r²SCAN+rVV10 unless another method is named. Our marks were set beforehand. A value's is in brackets, and changes between compositions or stresses have to be within 50% of their size, with 80% going the right way.", "The polar phase's lattice constants, against measured ones of HfO2 with Ce, Y or Zr and of ZrO2: 0.6% off on 16 values (mark 1%). This met our marks.", "The HSE06 gap, against a film of Hf0.5Zr0.5O2: 6% too high on 1 value (mark 10%). This met our marks.", "The tetragonal phase's energy over the monoclinic's at 0 K, against the heats of that change in hot HfO2 and ZrO2: 28% too high on 2 values (mark 30%); the change is 98% off. This missed our marks.", "Whether the dopants with which one lab found a high remanent polarisation (Y, La, Sr, Ba, Nd, Sm and Er) favour polar over monoclinic HfO2, at 6.25%, more than those with a low one (Al, Ga, In, Mg, Co and Ni): 42 of 42 pairs go the right way. This met our marks. The order within either group wasn't tested.", "Which way HfO2's phases move with more Y, Sr, Ba, Mg or Ce, against experiment: 5 of 6 go the right way. This met our marks. The wrong one is Mg's.", "Other dopants weren't checked, nor the effects of vacancies or strain.", "VASP's r²SCAN+rVV10 differs by 6% on 23 energies (of 36 meV per formula unit on average).", "In undoped crystals, on 33 energies (of 47 meV per formula unit on average), the differences from the RPA are 6% for r²SCAN+rVV10, 33% for r²SCAN, 13% for PBEsol, 35% for LDA and 50% for HSE06.", "A doped cell's stress-free phases are searched twice, the second time harder. So a lower form may remain.", "Another quasi-random arrangement of the dopants changed 84 energies between phases by 24% on average, and 28 meV per formula unit at most."], "energy_over_the_polar_phase_meV_per_formula_unit": {"monoclinic (P2₁/c)": {"r²SCAN+rVV10": -33.1, "r²SCAN": -44.6, "PBEsol": -48.8, "LDA": -39.6, "HSE06": -55.0, "r²SCAN+rVV10 in VASP": -32.9, "methods_agree_on_the_sign": "yes"}, "antipolar orthorhombic (Pbca)": {"r²SCAN+rVV10": -12.4, "r²SCAN": -4.3, "PBEsol": -10.8, "LDA": -15.9, "HSE06": -3.0, "r²SCAN+rVV10 in VASP": -13.2, "methods_agree_on_the_sign": "yes"}, "tetragonal (P4₂/nmc)": {"r²SCAN+rVV10": 1.4, "r²SCAN": 6.1, "PBEsol": 1.9, "LDA": -13.1, "HSE06": -1.8, "r²SCAN+rVV10 in VASP": 4.1, "methods_agree_on_the_sign": "no"}, "best-oriented polar": {"r²SCAN+rVV10": -9.5, "r²SCAN": -5.6, "PBEsol": -10.4, "LDA": -14.3, "HSE06": -16.1, "r²SCAN+rVV10 in VASP": -8.1, "methods_agree_on_the_sign": "yes"}}, "lowest_of_these": {"r²SCAN+rVV10": "monoclinic", "r²SCAN": "monoclinic", "PBEsol": "monoclinic", "LDA": "monoclinic", "HSE06": "monoclinic", "r²SCAN+rVV10 in VASP": "monoclinic"}, "changes": {"from": "Hf0.5Zr0.5O2 with Ge on 6.25% of the cation sites, as a (001) film at 0% biaxial strain", "the monoclinic (P2₁/c) phase's energy over that of the polar phase in the film's named orientation, in meV per formula unit": {"r²SCAN+rVV10": -17.7, "r²SCAN": -20.9, "PBEsol": -14.4, "LDA": -11.7, "HSE06": -20.6, "methods_agree_on_the_sign": "yes"}, "the antipolar orthorhombic (Pbca) phase's energy over that of the polar phase in the film's named orientation, in meV per formula unit": {"r²SCAN+rVV10": -28.3, "r²SCAN": -31.3, "PBEsol": -25.1, "LDA": -22.7, "HSE06": -32.7, "methods_agree_on_the_sign": "yes"}, "the tetragonal (P4₂/nmc) phase's energy over that of the polar phase in the film's named orientation, in meV per formula unit": {"methods_agree_on_the_sign": "too close to tell", "note": "In the other case the tetragonal cell has lost many of its eighth bonds."}, "the best-oriented polar phase's energy over that of the polar phase in the film's named orientation, in meV per formula unit": {"r²SCAN+rVV10": -9.5, "r²SCAN": -5.6, "PBEsol": -10.4, "LDA": -14.3, "HSE06": -16.1, "methods_agree_on_the_sign": "yes"}, "the polar phase's gap, in eV": {"r²SCAN+rVV10": -0.08, "r²SCAN": -0.09, "PBEsol": -0.07, "LDA": -0.06, "HSE06": -0.07, "methods_agree_on_the_sign": "yes"}, "the polar phase's last filled and first empty levels, in eV": {"HSE06": [0.05, -0.02]}}, "phases": {"polar orthorhombic (Pca2₁)": {"search": "PET-MAD relaxed 17 starts, of which 17 kept this phase, and r²SCAN+rVV10 refined 1.", "r²SCAN+rVV10": {"a_b_c_A": [5.172, 4.917, 5.114], "angles_deg": [90.7, 90.0, 90.0], "volume_per_cation_site_A3": 32.52, "by_element": {"Ge": {"coordination": 5.7, "bond_A": 1.921, "bader_charge_e": 2.52}, "Hf": {"coordination": 6.7, "bond_A": 2.111, "bader_charge_e": 2.72}, "Zr": {"coordination": 6.7, "bond_A": 2.127, "bader_charge_e": 2.69}, "O": {"coordination": 3.3, "bond_A": 2.1, "bader_charge_e": -1.35}}, "mean_anion_shifts_from_fluorite_A": {"tetragonal_along_a": 0.363, "polar_along_c": 0.265, "antipolar_along_c": 0.289}, "mean_stress_in_the_plane_GPa": -9.1, "rms_shift_from_the_pure_phase_A": 0.12}, "r²SCAN": {"a_b_c_A": [5.196, 4.928, 5.126], "angles_deg": [90.7, 90.0, 90.0]}, "PBEsol": {"a_b_c_A": [5.162, 4.914, 5.11], "angles_deg": [90.7, 90.0, 90.0]}, "LDA": {"a_b_c_A": [5.11, 4.877, 5.072], "angles_deg": [90.7, 90.0, 90.0]}, "gap_eV": {"r²SCAN+rVV10": 4.32, "r²SCAN": 4.34, "PBEsol": 3.66, "LDA": 3.68, "HSE06": 5.48}}, "monoclinic (P2₁/c)": {"search": "PET-MAD relaxed 20 starts, of which 20 kept this phase, and r²SCAN+rVV10 refined 4.", "r²SCAN+rVV10": {"a_b_c_A": [5.172, 4.917, 5.342], "angles_deg": [97.5, 90.0, 90.0], "volume_per_cation_site_A3": 33.67, "by_element": {"Ge": {"coordination": 5.7, "bond_A": 1.92, "bader_charge_e": 2.53}, "Hf": {"coordination": 6.6, "bond_A": 2.111, "bader_charge_e": 2.71}, "Zr": {"coordination": 6.5, "bond_A": 2.118, "bader_charge_e": 2.68}, "O": {"coordination": 3.3, "bond_A": 2.099, "bader_charge_e": -1.34}}, "mean_stress_in_the_plane_GPa": -6.5}, "r²SCAN": {"a_b_c_A": [5.196, 4.928, 5.366], "angles_deg": [97.6, 90.0, 90.0]}, "PBEsol": {"a_b_c_A": [5.162, 4.914, 5.349], "angles_deg": [97.8, 90.0, 90.0]}, "LDA": {"a_b_c_A": [5.11, 4.877], "angles_deg": [97.8, 90.0, 90.0]}, "gap_eV": {"r²SCAN+rVV10": 4.04, "r²SCAN": 4.06, "PBEsol": 3.43, "LDA": 3.42, "HSE06": 5.15}, "last_filled_and_first_empty_levels'_shifts_from_the_polar_phase_eV": {"HSE06": [0.08, -0.25]}}, "antipolar orthorhombic (Pbca)": {"search": "PET-MAD relaxed 19 starts, of which 19 kept this phase, and r²SCAN+rVV10 refined 2.", "r²SCAN+rVV10": {"a_b_c_A": [5.172, 4.917, 5.097], "angles_deg": [90.0, 89.5, 90.0], "volume_per_cation_site_A3": 32.4, "by_element": {"Ge": {"coordination": 5.7, "bond_A": 1.938, "bader_charge_e": 2.51}, "Hf": {"coordination": 6.8, "bond_A": 2.122, "bader_charge_e": 2.73}, "Zr": {"coordination": 6.8, "bond_A": 2.134, "bader_charge_e": 2.69}, "O": {"coordination": 3.3, "bond_A": 2.11, "bader_charge_e": -1.35}}, "mean_stress_in_the_plane_GPa": -5.9}, "r²SCAN": {"a_b_c_A": [5.196, 4.928, 5.107], "angles_deg": [90.0, 89.4, 90.0]}, "PBEsol": {"a_b_c_A": [5.162, 4.914, 5.094], "angles_deg": [90.0, 89.5, 90.0]}, "LDA": {"a_b_c_A": [5.11, 4.877, 5.056], "angles_deg": [90.0, 89.5, 90.0]}, "gap_eV": {"r²SCAN+rVV10": 4.04, "r²SCAN": 4.02, "PBEsol": 3.43, "LDA": 3.47, "HSE06": 5.18}, "last_filled_and_first_empty_levels'_shifts_from_the_polar_phase_eV": {"HSE06": [0.08, -0.21]}}, "tetragonal (P4₂/nmc)": {"search": "PET-MAD relaxed 18 starts, of which 18 kept this phase, and r²SCAN+rVV10 refined 2.", "r²SCAN+rVV10": {"a_b_c_A": [5.172, 4.917, 5.105], "angles_deg": [90.1, 89.7, 90.0], "volume_per_cation_site_A3": 32.46, "by_element": {"Ge": {"coordination": 4.0, "bond_A": 1.793, "bader_charge_e": 2.5}, "Hf": {"coordination": 6.6, "bond_A": 2.123, "bader_charge_e": 2.73}, "Zr": {"coordination": 6.7, "bond_A": 2.133, "bader_charge_e": 2.7}, "O": {"bond_A": 2.09, "bader_charge_e": -1.35}}, "mean_stress_in_the_plane_GPa": -7.5, "rms_shift_from_the_pure_phase_A": 0.16, "share_of_Hf_and_Zr_with_eight_bonds_of_those_that_vacancies_allow": 1}, "r²SCAN": {"a_b_c_A": [5.196, 4.928, 5.117], "angles_deg": [90.0, 89.5, 90.0]}, "PBEsol": {"a_b_c_A": [5.162, 4.914, 5.099], "angles_deg": [90.1, 89.7, 90.0]}, "LDA": {"a_b_c_A": [5.11, 4.877, 5.058], "angles_deg": [90.1, 89.8, 90.0]}, "gap_eV": {"r²SCAN+rVV10": 4.73, "r²SCAN": 4.77, "PBEsol": 4.15, "LDA": 4.09, "HSE06": 5.89}, "last_filled_and_first_empty_levels'_shifts_from_the_polar_phase_eV": {"HSE06": [-0.11, 0.31]}}, "best-oriented polar": {"search": "PET-MAD relaxed 19 starts, of which 19 kept this phase, and r²SCAN+rVV10 refined 1.", "r²SCAN+rVV10": {"a_b_c_A": [5.172, 4.917, 5.287], "volume_per_cation_site_A3": 33.62, "by_element": {"Ge": {"coordination": 5.7, "bond_A": 1.925, "bader_charge_e": 2.51}, "Hf": {"coordination": 6.5, "bond_A": 2.12, "bader_charge_e": 2.73}, "Zr": {"coordination": 6.5, "bond_A": 2.14, "bader_charge_e": 2.69}, "O": {"coordination": 3.2, "bond_A": 2.112, "bader_charge_e": -1.35}}, "mean_stress_in_the_plane_GPa": 1.3}, "r²SCAN": {"a_b_c_A": [5.196, 4.928, 5.317], "angles_deg": [90.0, 89.8, 90.0]}, "PBEsol": {"a_b_c_A": [5.162, 4.914, 5.275]}, "LDA": {"a_b_c_A": [5.11, 4.877, 5.222]}, "gap_eV": {"r²SCAN+rVV10": 4.33, "r²SCAN": 4.37, "PBEsol": 3.68, "LDA": 3.69, "HSE06": 5.48}, "last_filled_and_first_empty_levels'_shifts_from_the_polar_phase_eV": {"HSE06": [-0.05, -0.05]}}, "non-polar orthorhombic (Pbcn)": {"not_found": "It wasn't found without stress, so it wasn't tried as a film."}}, "r²SCAN+rVV10_structure_of_the_polar_phase": {"cell_A": [[10.344, 0.0, 0.0], [0.0, 9.835, 0.0], [0.001, -0.121, 10.228]], "fractional_positions": {"Ge": "0.0332 0.9983 0.0135; 0.2182 0.4971 0.2686", "Hf": "0.0171 0.0105 0.4987; 0.9798 0.2372 0.7517; 0.0103 0.5057 0.5036; 0.9884 0.7397 0.2540; 0.2657 0.2388 0.5028; 0.2634 0.7358 0.4931; 0.4851 0.2503 0.2528; 0.4806 0.2443 0.7500; 0.5215 0.5132 0.9940; 0.5169 0.5080 0.4968; 0.4867 0.7379 0.2456; 0.7286 0.0125 0.7467; 0.7657 0.2401 0.9949; 0.7663 0.2386 0.4962; 0.7698 0.7513 0.0015", "Zr": "0.9862 0.2353 0.2450; 0.0197 0.5108 0.0018; 0.9840 0.7477 0.7519; 0.2385 0.0089 0.2503; 0.2309 0.0068 0.7552; 0.2628 0.2491 0.0048; 0.2310 0.5116 0.7448; 0.2701 0.7363 0.0028; 0.5114 0.0124 0.9992; 0.5142 0.0087 0.4970; 0.4815 0.7407 0.7443; 0.7343 0.0097 0.2428; 0.7380 0.5078 0.2473; 0.7357 0.5118 0.7489; 0.7644 0.7432 0.4994", "O": "0.1351 0.1389 0.1256; 0.1193 0.1462 0.3775; 0.1313 0.1480 0.6299; 0.0967 0.1318 0.8858; 0.0717 0.4099 0.1890; 0.1841 0.4100 0.4303; 0.0627 0.4106 0.6792; 0.1820 0.4089 0.9229; 0.1526 0.6304 0.1377; 0.1149 0.6352 0.3757; 0.1287 0.6491 0.6237; 0.1177 0.6503 0.8798; 0.0682 0.9050 0.1717; 0.1809 0.9056 0.4240; 0.0633 0.9140 0.6769; 0.1825 0.9144 0.9418; 0.3849 0.1179 0.1293; 0.3682 0.1037 0.3769; 0.3801 0.1033 0.6269; 0.3579 0.1132 0.8775; 0.3127 0.3600 0.1899; 0.4333 0.3365 0.4348; 0.3141 0.3403 0.6793; 0.4331 0.3430 0.9321; 0.4021 0.6202 0.1088; 0.3549 0.5958 0.3541; 0.3787 0.6029 0.6133; 0.3691 0.6025 0.8670; 0.3224 0.8447 0.1781; 0.4322 0.8316 0.4296; 0.3098 0.8373 0.6761; 0.4277 0.8470 0.9189; 0.6357 0.1487 0.1229; 0.6176 0.1476 0.3714; 0.6294 0.1499 0.6226; 0.6071 0.1464 0.8737; 0.5686 0.4130 0.1762; 0.6825 0.4087 0.4273; 0.5632 0.4146 0.6799; 0.6875 0.4116 0.9257; 0.6445 0.6464 0.1231; 0.6148 0.6435 0.3725; 0.6310 0.6454 0.6215; 0.6188 0.6528 0.8734; 0.5669 0.9098 0.1759; 0.6837 0.9125 0.4271; 0.5625 0.9114 0.6757; 0.6826 0.9157 0.9299; 0.8961 0.0954 0.1032; 0.8702 0.1009 0.3668; 0.8795 0.1023 0.6171; 0.8488 0.1225 0.8577; 0.8207 0.3338 0.1770; 0.9326 0.3367 0.4275; 0.8164 0.3421 0.6727; 0.9340 0.3457 0.9291; 0.8919 0.6070 0.1278; 0.8669 0.6034 0.3771; 0.8818 0.6070 0.6267; 0.8690 0.6159 0.8787; 0.8193 0.8372 0.1854; 0.9359 0.8382 0.4311; 0.8136 0.8404 0.6828; 0.9376 0.8631 0.9356"}}, "run_times": ["one phase's search with PET-MAD, and its r²SCAN+rVV10 relaxations in our DFT code, 5 runs (96 atoms): 207 to 347 s each on 4 vCPUs (AMD EPYC).", "one phase's search with PET-MAD, and its r²SCAN+rVV10 relaxations in our DFT code, 5 runs (96 atoms): 261 to 378 s each on 8 vCPUs (AMD EPYC).", "tighter r²SCAN+rVV10 relaxations of the phases in our DFT code, 6 runs (96 atoms): 62 to 90 s each on 8 vCPUs (AMD EPYC).", "one phase's r²SCAN+rVV10 relaxations in our DFT code as a clamped film, with starts and steps from PET-MAD, 5 runs (96 atoms): 240 to 1,227 s each on 8 vCPUs (AMD EPYC, Intel Xeon).", "r²SCAN+rVV10 single points in our DFT code, with a search for lower electronic states and Bader charges (96 atoms): 1,259 s on 8 vCPUs (AMD EPYC).", "the phases, bands and saddle relaxed again in r²SCAN, in our DFT code, with steps from PET-MAD (96 atoms): 1,890 s on 8 vCPUs (Intel Xeon).", "tighter r²SCAN relaxations of the phases in our DFT code (96 atoms): 333 s on 8 vCPUs (Intel Xeon).", "r²SCAN single points in our DFT code, with a search for lower electronic states (96 atoms): 826 s on 8 vCPUs (Intel Xeon).", "the phases, bands and saddle relaxed again in PBEsol, in our DFT code, with steps from PET-MAD (96 atoms): 962 s on 8 vCPUs (Intel Xeon).", "tighter PBEsol relaxations of the phases in our DFT code (96 atoms): 224 s on 8 vCPUs (Intel Xeon).", "PBEsol single points in our DFT code, with a search for lower electronic states (96 atoms): 270 s on 8 vCPUs (Intel Xeon).", "the phases, bands and saddle relaxed again in LDA, in our DFT code, with steps from PET-MAD (96 atoms): 1,587 s on 8 vCPUs (AMD EPYC).", "tighter LDA relaxations of the phases in our DFT code (96 atoms): 202 s on 8 vCPUs (AMD EPYC).", "LDA single points in our DFT code, with a search for lower electronic states (96 atoms): 318 s on 8 vCPUs (Intel Xeon).", "HSE06 single points in our DFT code, with a search for lower electronic states (96 atoms): 2,127 s on 16 vCPUs (AMD EPYC)."]}